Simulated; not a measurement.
{"formula": "Na2Y2ZrSe6", "space_group": "C2/m", "property": "relaxed structure and formation energy", "method": {"name": "r²SCAN+rVV10", "program": "dft"}, "notes": ["A learned potential took the relaxation's first steps, and DFT finished it. No distortion of lower symmetry was looked for, except any that an order of spins or orbitals brings, so the crystal may be unstable against one.", "The hull is built from a list of measured and predicted phases of these elements, in the same method. Most of those were relaxed by a learned potential and then loosely by DFT, which in a few left the potential's cell as it was.", "In our tests the cohesive energies of 22 transition metals missed by 0.4 eV per atom on average, and a compound carries its elements' errors in proportion.", "A label such as Se1 counts that element's sites, in the structure's order.", "The formation energy is relative to bcc Na, hcp Y (ferromagnetic in r²SCAN+rVV10, unlike the real metal; the moments lower that metal by about 40 meV per Y atom), ω-Zr (lower in r²SCAN+rVV10 than its usual form) and trigonal Se.", "Our list of phases has no other structure of this formula, so none was compared.", "The gap in r²SCAN+rVV10 is typically 20 to 30% too narrow, by our tests."], "values": {"formation_energy_eV_per_atom": -1.855, "energy_above_hull_meV_per_atom": 24, "cohesive_energy_eV_per_atom": 4.87, "band_gap_eV": 1.65, "gap_is_direct": false, "least_direct_gap_eV": 2.12, "density_g_per_cm3": 4.53, "volume_Å3_per_atom": 26.26, "magnetic_order": "none", "dimensions_of_bonding": 3, "is_polar": false, "nearest_neighbours_Å": {"Zr–Se": 2.71, "Y–Se": 2.84, "Na–Se": 2.96}, "neighbours": {"Na": "6 Se (4 at 2.96 and 2 at 3.02 Å) [NaSe₆ octahedron, angles 81 to 96°]", "Y": "6 Se (2 at 2.84 and 4 at 2.85 Å) [YSe₆ octahedron, angles 85 to 93°]", "Zr": "6 Se (2 at 2.71 and 4 at 2.72 Å) [ZrSe₆ octahedron]", "Se1": "1 Zr at 2.71 Å, 2 Y at 2.84 Å and 2 Na at 2.96 Å", "Se2": "1 Zr at 2.72 Å, 2 Y at 2.85 Å and 2 Na at 2.96 and 3.02 Å"}, "shortest_distances_of_other_pairs_Å": {"Na–Na": 3.99, "Y–Y": 4.0}, "lowest_mixture_of_other_formulas": [{"formula": "NaYSe2", "space_group": "R-3m", "share_of_atoms": 0.727, "formation_energy_eV_per_atom": -1.995, "structure_is_from": "the Materials Project"}, {"formula": "ZrSe2", "space_group": "P-3m1", "share_of_atoms": 0.273, "formation_energy_eV_per_atom": -1.57, "structure_is_from": "the Materials Project"}], "energy_above_that_mixture_meV_per_atom": 24}, "structure": {"cell": {"a": 6.994, "b": 12.012, "c": 7.269, "beta": 108.92}, "sites": [["Na", "4g", 0, 0.1704, 0], ["Y", "4h", 0, 0.3336, 0.5], ["Zr", "2c", 0, 0, 0.5], ["Se", "4i", 0.2401, 0, 0.2726], ["Se", "8j", 0.2372, 0.1591, 0.729]], "relaxed_in": "r²SCAN+rVV10", "before_relaxation": {"source": "a calculated one from the Alexandria database", "space_group": "C2/m", "cell": {"a": 7.047, "b": 12.091, "c": 7.477, "beta": 108.41}, "sites": [["Na", "4g", 0, 0.1696, 0], ["Y", "4h", 0, 0.3334, 0.5], ["Zr", "2c", 0, 0, 0.5], ["Se", "4i", 0.2417, 0, 0.2776], ["Se", "8j", 0.235, 0.1595, 0.724]]}}, "notes_on_the_results": {"notes": ["Through its 6 Se, Na shares edges with 3 Na, 4 Y and 2 Zr, and corners with 4 Y and 2 Zr. Through its 6 Se, Y shares edges with 4 Na, 3 Y and 3 Zr, and corners with 4 Na. Through its 6 Se, Zr shares edges with 4 Na and 6 Y, and corners with 4 Na.", "No moments survive from a start with parallel spins.", "The band gap is indirect, from Γ to the zone-boundary point k = (0, 1, 0). The least direct gap lies at a point near k = (0, 0.86, 0). Here k is in the reciprocal axes of the conventional cell."], "on_the_method": {"known_error": "On compounds with a large volume per atom in our tests, it missed measured formation enthalpies by 0.06 eV per atom and volumes by 1.7% on average. Its competing phases and elements may have used any of our builds. Put on one zero, their energies agreed within 0.13 meV per atom in nine of ten, but about one magnetic run in fifty ended in another state."}}, "run_times": {"relaxation_and_ground_state": ["The learned potential PET-MAD, first guess at the structure, which DFT may not use (11 atoms): 16 s on 4 vCPUs (Intel Xeon).", "r²SCAN+rVV10 single point (11 atoms, 32 k-points, spin-polarised): 15 s on 4 vCPUs (Intel Xeon).", "r²SCAN+rVV10 single point (11 atoms, 135 k-points): 10 s on 16 vCPUs (Intel Xeon).", "r²SCAN+rVV10 relaxation (11 atoms, 32 k-points, 6 steps): 8 s on 16 vCPUs (Intel Xeon).", "r²SCAN+rVV10 single point with band energies (11 atoms, 32 k-points, bands at 84 k-points): 11 s on 16 vCPUs (AMD EPYC).", "r²SCAN+rVV10 single point with band energies, 2 runs (11 atoms, 32 k-points): 14 s (bands at 15 k-points) and 17 s (bands at 35 k-points) on 4 vCPUs (Intel Xeon).", "Together these used 12 vCPU-minutes."]}}